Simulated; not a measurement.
{"formula": "Ba3SrZn2", "space_group": "P4/mmm", "property": "orbital make-up of the electronic states", "method": {"name": "r²SCAN, with Löwdin's projections of the states", "program": "our DFT code", "known_error": "In our tests on 61 crystals, our DFT code and VASP agreed within 0.05 eV on a centre and 1 point on a share nine times in ten, but another choice of orbitals often changes a share by 10 to 60% of itself, and typically moves a centre by 0.1 eV, or by 0.3 for an early metal's d and 0.7 for a metal's p."}, "notes": ["Our DFT code projects the states on free atoms' orbitals, made orthogonal by Löwdin's method, and our own script averages over energy, so counts and shares are approximate."], "caution": "The crystal's structure or ground state is in some doubt; see the notes after the results.", "structure": {"cell": {"a": 4.144, "c": 14.92}, "sites": [["Ba", "1a", 0, 0, 0], ["Ba", "2g", 0, 0, 0.265], ["Sr", "1d", 0.5, 0.5, 0.5], ["Zn", "2h", 0.5, 0.5, 0.1395]], "relaxed_in": "r²SCAN", "starting_structure": "a calculated one from the Alexandria database"}, "values": {"filled_shells": null, "shares_at_the_fermi_level_percent": null}, "ground_state": {"method": "r²SCAN", "program": "our DFT code", "energy_above_hull_meV_per_atom": 27, "magnetic_order": "ferromagnetic", "kind_of_order_is_decided_in_this_method": false}, "notes_on_the_results": {"notes": ["A run for this analysis departs from the ground state's: a moment differs by 0.65 μB. So one of the two isn't converged, or they are in different states. For that reason its figures, which follow, don't count as the crystal's values. Filled states per atom, of the shells that this analysis covers, with their centre, and in brackets their mean energies around the 10% and the 90% mark: Ba 5p, 6.0 electrons at −14.27 eV (−14.54 to −13.99); Zn 3d, 10.0 electrons at −7.15 eV (−7.20 to −7.12). Energies are from the Fermi level, and states are counted down to −17 eV. A shell may have gaps between its marks, and a little weight in a distant band can pull either one far out.", "A run for this analysis departs from the ground state's: a moment differs by 0.65 μB. So one of the two isn't converged, or they are in different states. For that reason its figures, which follow, don't count as the crystal's values. States at the Fermi level, per eV and per atom of each element: Ba 5d 0.854, Sr 4d 0.664 and Zn 3d 0.005. So the states there are 55% Ba 5d, 14% Sr 4d and 31% in other orbitals. The d shells of Ba and Sr are wide enough to take in part of their neighbours' states, so their shares can be too high. All the states, of both spins, per eV and atom: 0.778 at the Fermi level. Below it they average 1.101 over 0.3 eV and 0.771 over 1.5 eV, and above it 0.785 and 1.124. Within 1.5 eV of the Fermi level, and averaged over about 0.1 eV, that density is highest (1.47) at +1.45 eV. It is lowest (0.27) at −1.30 eV.", "The remaining notes are on the crystal's structure and ground state.", "Another structure of this formula, one from OQMD in space group P4mm, lies 23 meV per atom below the crystal.", "The magnetic order is undecided, since no order with opposed spins was tried. DFT often gives a metal weak moments that the real one lacks, so this one's may not be real."]}, "run_times": {"this_property": ["Our DFT code, r²SCAN single point with density of states, 8 runs (6 atoms, 1,280-point k-mesh for the density of states, spin-polarised): from 42 s (243 k-points) to 1.8 min (676 k-points) on 16 vCPUs, summing to 8.1 min.", "Of these, the runs added for the analysis of the shells (methods run: r²SCAN) used 74 vCPU-minutes.", "Of these, the runs added for the analysis of the Fermi level (methods run: r²SCAN) used 55 vCPU-minutes.", "A calculation may also rest on runs that weren't added for it."]}}